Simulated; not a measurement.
{"formula": "Mg3Ni9GeC2", "space_group": "P-3m1", "property": "electric field gradients and quadrupole couplings", "method": {"name": "r²SCAN", "program": "our DFT code", "known_error": "In our tests on 74 crystals, 83 quadrupole couplings of various elements lay typically 10% from the measured ones, and within 25% four times in five, though small ones can be far off."}, "notes": ["The gradients are for atoms at rest. Vzz is the tensor's principal value of largest size. A coupling is the size of eQVzz/h, for the isotope's tabulated quadrupole moment Q (Stone, IAEA, INDC(NDS)-0833, 2021). A site's number counts its element's sites in the structure's order."], "caution": "Some of these results are doubtful; see the notes after them.", "values": {"sites": {"Mg1": {"Vzz_1e21_V_per_m2": -0.16, "asymmetry": 0.0, "Vzz_axis": "along c", "isotope": "25Mg", "quadrupole_coupling_size_MHz": 0.747, "highest_NQR_line_MHz": 0.224}, "Mg2": {"Vzz_1e21_V_per_m2": 0.66, "asymmetry": 0.0, "Vzz_axis": "along c", "isotope": "25Mg", "quadrupole_coupling_size_MHz": 3.19, "highest_NQR_line_MHz": 0.956}, "Ni1": {"Vzz_1e21_V_per_m2": -2.11, "asymmetry": 0.31, "isotope": "61Ni", "quadrupole_coupling_size_MHz": 8.25, "highest_NQR_line_MHz": 4.19}, "Ni2": {"Vzz_1e21_V_per_m2": 2.27, "asymmetry": 0.48, "isotope": "61Ni", "quadrupole_coupling_size_MHz": 8.88, "highest_NQR_line_MHz": 4.6}, "Ge": {"Vzz_1e21_V_per_m2": -16.3, "asymmetry": 0.0, "isotope": "73Ge", "quadrupole_coupling_size_MHz": 77.3, "highest_NQR_line_MHz": 12.9}, "C": {"Vzz_1e21_V_per_m2": -0.27, "asymmetry": 0.0}}}, "structure": {"cell": {"a": 5.133, "c": 8.017}, "sites": [["Mg", "1a", 0, 0, 0], ["Mg", "2d", "1/3", "2/3", 0.3982], ["Ni", "3e", 0.5, 0, 0], ["Ni", "6i", 0.1633, 0.8367, 0.7275], ["Ge", "1b", 0, 0, 0.5], ["C", "2d", "1/3", "2/3", 0.8556]], "relaxed_in": "r²SCAN", "starting_structure": "a calculated one from the Alexandria database"}, "ground_state": {"method": "r²SCAN", "program": "our DFT code", "energy_above_hull_meV_per_atom": 81, "magnetic_order": "none"}, "notes_on_the_results": {"notes": ["The gradient at Ni1 and Ni2 is less sure than the known error says. In our repeats of gradients over 0.3 × 10²¹ V/m² that passed our other checks, our DFT code's and VASP's sizes differed by over a quarter at 17 of 48 sites of Ni and 12 of 44 of Ir, against 4% of all others.", "At Ni1, Ni2, Ge and C, a coarser mesh of k-points may change the gradient by up to a quarter, or by 0.04 × 10²¹ V/m² where it is small."]}, "run_times": {"this_property": ["Our DFT code, r²SCAN single point with electric field gradients, 2 runs (15 atoms): 17 s (600 k-points) and 22 s (1,176 k-points) on 16 vCPUs (Intel Xeon)."]}}